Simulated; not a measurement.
{"formula": "UNb2O7", "space_group": "Cmcm", "property": "optical response and colour of a metal", "method": {"name": "r²SCAN+U (U = 1 eV on uranium)", "program": "dft", "known_error": "In our tests on 21 metals, its reflectance near 633 nm missed the measured one by 4 percentage points in the median, but by 19 to 28 in copper, TiN and AuAl₂, and in an earlier test by 38 in VN."}, "notes": ["The spectrum is that of independent particles, without local fields or spin–orbit coupling. The free electrons' damping isn't calculated, but taken as 0.1 eV. The transitions between bands are smeared by 0.1 eV, and their lifetimes, which would smooth peaks and dips, are left out.", "A reflectance is a flat surface's at normal incidence, and the colour is that of its mirror reflection in daylight. They and ε are means over polarisations. The film is free-standing and has that mean ε, and the sunlight is AM1.5G. The sphere is far smaller than the wavelength, and a value for a range is a mean over photon energy.", "The remaining notes are on the crystal's structure and ground state.", "The ground state's moments on uranium are the spins alone, without the orbital moments that spin–orbit coupling brings. The real moments on uranium, and their order, may be quite different, or they may vanish.", "r²SCAN+U can choose the wrong magnetic order, or give one to a crystal that really has none."], "caution": "Some of these results are doubtful; see the notes after them.", "values": {"unscreened_plasma_energy_of_free_electrons_eV": null, "polarisation_of_plasmon_and_onset": "none, as they are those of the mean ε", "lowest_plasmon_eV": null, "interband_onset_eV": 0.62, "reflectance_percent": {"450 nm": 18, "550 nm": 17, "633 nm": 18, "650 nm": 18}, "permittivity_at_633_nm": {"ε1": 6.0, "ε2": 0.76}, "interband_ε2": {"0.5 eV": 0.1, "0.75 eV": 2.2, "1 eV": 1.5, "1.25 eV": 1.0, "1.5 eV": 0.91, "2 eV": 0.8, "3 eV": 0.51, "5 eV": 6.5}, "colour_CIELAB": {"L*": 49, "a*": 2, "b*": -1, "C*": 2}, "sunlight_absorbed_by_an_opaque_piece_percent": 82, "daylight_through_a_10_nm_film_percent": 85, "width_of_hyperbolic_range_eV": 0.0, "absorption_of_a_small_sphere_in_water_um2_per_um3": {"400 to 700 nm": 2.0, "700 to 1350 nm": 1.8}, "mean_interband_ε2_from_800_to_2500_nm": 1.3}, "structure": {"cell": {"a": 3.809, "b": 21.263, "c": 6.447}, "sites": [["U", "4c", 0, 0.1439, 0.25], ["Nb", "4c", 0, 0.336, 0.25], ["Nb", "4c", 0, 0.9763, 0.25], ["O", "4c", 0, 0.2514, 0.25], ["O", "4c", 0, 0.4529, 0.25], ["O", "4c", 0, 0.8639, 0.25], ["O", "8f", 0, 0.051, 0.0638], ["O", "8f", 0, 0.3472, 0.5506]], "relaxed_in": "r²SCAN+U (U = 1 eV on uranium)", "starting_structure": "a measured one from the Crystallography Open Database"}, "ground_state": {"method": "r²SCAN+U", "program": "dft", "energy_above_hull_meV_per_atom": 0, "magnetic_order": "ferromagnetic", "kind_of_order_is_decided_in_this_method": false}, "notes_on_the_results": {"notes": ["In this method it is a semimetal, whose few free carriers depend on how the Fermi level is smeared. Their plasma energy comes out under 0.1 eV, which is too rough to count as a value, and the plasmon gets none either.", "Up to 8 eV, the mean ε₂ of the transitions between bands has local peaks of 2.2 at 0.8 eV, 1.1 at 2.2 eV and 6.7 at 5.3 eV. It first reaches 1 at 0.62 eV.", "At 633 nm, depending on the polarisation, it reflects 19% along a, 19% along b and 16% along c, a contrast of 3 points.", "Between 0.5 and 5 eV, a small sphere of it in water absorbs with its most prominent peak at 2.24 eV, where its cross-section for each volume is 2.9 μm² per μm³ and ε is 5.4 + 1.8i for the polarisation that absorbs most. By 5 eV that cross-section has risen further, to 25. The sphere's plasmon needs ε₁ near −3.5 and a small ε₂.", "These are the figures of the magnetic order that is given, and can change much with that order. The plasma energy and colour can be far off if the moments are false. Correlation, which makes the electrons of a narrow f band heavier, is left out, so the real plasma energies are probably lower. r²SCAN+U misplaces the f levels of uranium, so the transitions from or to them are unreliable.", "The remaining notes are on the crystal's structure and ground state.", "The magnetic order is undecided, since the lowest states are too close to rank with confidence.", "The gap depends on the order: in r²SCAN+U and on the same k-points, another state, with opposed spins and no net moment, has a gap of 0.35 eV.", "The crystal comes out as a metal with its U, which suits insulators: a U favours moments, and an order of charges or orbitals that would open a gap can be missed."]}, "run_times": {"this_property": ["r²SCAN+U single point with independent-particle optics (20 atoms, 360 k-points, 126 empty bands, spin-polarised): 34 min on 16 vCPUs (AMD EPYC)."]}}